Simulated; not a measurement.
{"formula": "Tl3BS3", "space_group": "P2_1/m", "property": "point defect", "of": {"defect": "S on Tl's site", "site": ["Tl", "4f", 0.2772, 0.5517, 0.6728]}, "method": {"name": "HSE06 supercell at one k-point, with the atoms held where r²SCAN left them after a search in PBEsol, and corrected for its size", "program": "VASP 6.6.1, with our DFT code for the band gap and the permittivities, and pydefect 0.10.1 for the correction"}, "notes": ["Only the nearest neighbours are listed, so longer bonds may be left out.", "The remaining notes are on the crystal's structure and ground state.", "The gap in r²SCAN is typically 20 to 30% too narrow, by our tests.", "With spin–orbit coupling a gap in r²SCAN is usually too narrow, so it needn't be nearer the real one than the gap without."], "caution": "Some of these results are doubtful; see the notes after them.", "values": {"host_band_gap_eV": 1.76, "stable_charges": [1, 0], "further_charges_may_be_stable": true, "transition_levels": [{"charges": "+1/0", "above_valence_band_eV": 1.16, "below_conduction_band_eV": 0.6}]}, "structure": {"cell": {"a": 5.581, "b": 9.807, "c": 6.716, "beta": 97.71}, "sites": [["Tl", "2e", 0.1675, 0.25, 0.0168], ["Tl", "4f", 0.2772, 0.5517, 0.6728], ["B", "2e", 0.6102, 0.25, 0.7393], ["S", "2e", 0.3252, 0.25, 0.5713], ["S", "4f", 0.2497, 0.5881, 0.178]], "relaxed_in": "r²SCAN", "starting_structure": "a measured one from the Crystallography Open Database"}, "ground_state": {"method": "r²SCAN", "program": "our DFT code", "energy_above_hull_meV_per_atom": 0, "magnetic_order": "none"}, "notes_on_the_results": {"notes": ["Charges from +3 to +1 were calculated, in a supercell of 56 atoms whose images lie 11.9 Å apart. There, at one mean-value k-point, away from Γ, VASP relaxed 13 defect structures with PBEsol, and then, with r²SCAN, the best at each charge that the defect held. A relaxation stops, often at its first step in the second functional, once it is predicted to gain under 4 meV more in the first or 8 meV in the second, and that gain is counted. One that runs out of steps may have up to 50 meV left. The size correction (after Kumagai and Oba) uses a static permittivity of 22 to 26 by axis. Of two sites it is on the one that is lowest at a charge of +3, by 0.10 eV in PBEsol. Its other charges were started only there, and on another site its levels may differ.", "VASP then ran HSE06 on two of the defect's structures and on the perfect cell, with the atoms held. Those are the states that were stable in r²SCAN or might become so, and the hybrid hasn't tested any other charge. The valence-band top is the perfect cell's highest level, moved by r²SCAN's step from its k-point to the true top, and the gap of 1.8 eV is HSE06's by our DFT code. These values leave out spin–orbit coupling, which narrows the ground state's gap by 0.13 eV.", "As the Fermi level rises through the gap, the defect's charge goes from +1 to 0. (+1/0) lies 1.16 eV above the valence-band top and 0.60 eV below the conduction-band bottom. No negative state was found to be stable in the gap (but no starting structure put a second electron into the first one's distortion).", "Counting from the valence-band top, the study from r²SCAN's energies, in the same gap, has (+1/0) at 0.76 eV. That study's energy at a charge of 0 isn't plain r²SCAN's, whose self-interaction tends to spread a carrier. The trapped electron's energy is taken from its orbital, as calculated in the same structure without that carrier.", "At a charge of +1, it has 3 S at 2.08 to 3.70 Å and 2 B at 3.16 Å, where Tl had 6 S at 3.02 to 3.52 Å and 2 B at 3.50 Å (of which 3 S are now 3.48 to 4.37 Å away), and lies 0.9 Å off the site. At a charge of 0, with one unpaired electron and 80% of the atoms' spin on two S, it has 2 S at 2.02 to 2.65 Å and 2 B at 3.18 to 3.44 Å, where Tl had 6 S at 3.02 to 3.52 Å and 2 B at 3.50 Å (of which 4 S are now 3.45 to 4.35 Å away), and lies 1.0 Å off the site.", "With self-interaction taken out, the study in r²SCAN traps an electron 1.00 eV from the conduction-band bottom, at a charge of 0. Methods can differ by half an eV or more on such a carrier, even on one structure.", "No run was made at a negative charge, since the search stops where PBEsol shows no level of the defect's own for more electrons, so such a state isn't ruled out."], "on_the_method": {"known_error": "This sort of defect wasn't checked systematically, but donors' levels deeper than 0.1 eV were 0.3 eV from measured ones on average, and anion vacancies' 0.5 eV."}}, "run_times": {"this_property": ["Our DFT code, r²SCAN single point (14 atoms, 36 k-points): 4 s on 4 vCPUs (AMD EPYC).", "Our DFT code, r²SCAN single point (14 atoms, 120 k-points): 9 s on 16 vCPUs (Intel Xeon).", "Our DFT code, HSE06 single point with band energies (14 atoms, 32 k-points, bands at 6 k-points): 3.9 min on 16 vCPUs (Intel Xeon).", "Our DFT code, r²SCAN single point with band energies (14 atoms, 72 k-points, bands at 4 k-points): 10 s on 4 vCPUs (AMD EPYC).", "Our DFT code, r²SCAN DFPT Γ-point phonons, permittivity and Born charges with their ground state (14 atoms, 40 k-points, further k-points of its own for the field's response): 85 s on 16 vCPUs (AMD EPYC).", "Our DFT code, r²SCAN DFPT Γ-point phonons with their ground state (14 atoms, 168 k-points): 70 s on 16 vCPUs (AMD EPYC).", "pydefect, finite-size charge corrections, 28 runs: 1 to 5 s each on 4 vCPUs (AMD EPYC), summing to 83 s.", "Its runs, timed or not, include those on the perfect crystal, and the semilocal search for the defect's structures."]}}